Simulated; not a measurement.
{"formula": "AlPO4", "space_group": "I-4", "property": "spin–orbit splittings at the band edges", "method": {"name": "r²SCAN with spin–orbit coupling", "program": "dft", "known_error": "In our tests on 11 semiconductors with no atom heavier than tellurium, r²SCAN's split-off energies were typically 5% under the measured ones (in Carrier and Wei, arXiv:cond-mat/0403409), while its gaps are usually too narrow, and its spin splittings have had only one test against measurement (Sakano et al., arXiv:1205.3005)."}, "notes": ["The bands, and so the gap, were made self-consistent with spin–orbit coupling, with no atom moved.", "The remaining notes are on the crystal's structure and ground state.", "A real form can lie above another if it is made at high pressure or temperature. DFT can also misrank two forms, as r²SCAN puts rutile above anatase, and hcp Co above bcc.", "The gap in r²SCAN is typically 20 to 30% too narrow, by our tests."], "caution": "The crystal's structure or ground state is in some doubt; see the notes after the results.", "structure": {"cell": {"a": 5.003, "c": 7.388}, "sites": [["Al", "2a", 0, 0, 0], ["P", "2c", 0, 0.5, 0.25], ["O", "8g", 0.0995, 0.2696, 0.1323]], "relaxed_in": "r²SCAN", "starting_structure": "a calculated one from the Materials Project"}, "values": {"r²SCAN_gap_without_the_coupling_eV": 6.49, "r²SCAN_gap_with_the_coupling_eV": 6.49, "valence_top_at": "Γ", "conduction_bottom_at": "Γ", "valence_spin_splitting_meV": 0, "valence_spin_splitting_coefficient_α_eV_Å": "under 0.05", "conduction_spin_splitting_meV": 0, "conduction_spin_splitting_coefficient_α_eV_Å": "under 0.05"}, "measured": ["Measured on AlPO4 (phase not stated): optical gap 8.1 eV."], "ground_state": {"method": "r²SCAN", "program": "dft", "energy_above_hull_meV_per_atom": 7, "magnetic_order": "none"}, "notes_on_the_results": {"notes": ["Without the coupling, neither edge is a threefold level that lies clear of the other bands, so no split-off energy is given.", "Spins at the valence edge: the band's two branches lie within 1 meV of each other. Near Γ they have no splitting that is linear in k, or one with a coefficient under 0.05 eV Å.", "Spins at the conduction edge: the band's two branches lie within 1 meV of each other. Near Γ they have no splitting that is linear in k, or one with a coefficient under 0.05 eV Å.", "The remaining notes are on the crystal's structure and ground state.", "The crystal lies 7 meV per atom above another structure of this formula, a measured one (COD 9010367) in space group P3_121."]}, "run_times": {"this_property": ["r²SCAN+SOC single point with band energies (6 atoms, 5×5×5 k-mesh, with a search for the band edges over many further k-points): 6 s on 16 vCPUs (AMD EPYC)."]}}